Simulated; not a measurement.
{"formula": "TiCrRuAl", "space_group": "F-43m", "property": "relaxed structure and formation energy", "method": {"name": "r²SCAN", "program": "dft", "known_error": "On alloys and other crystals with few anions or none in our tests, it missed measured formation enthalpies by 0.05 eV per atom and volumes by 1.5% on average. Its competing phases and elements may have used one too. Put on one zero, their energies agreed within 0.13 meV per atom in nine of ten, but about one magnetic run in fifty ended in another state."}, "notes": ["A learned potential took the relaxation's first steps, and DFT finished it. No distortion of lower symmetry was looked for, except any that an order of spins or orbitals brings, so the crystal may be unstable against one.", "The hull is built from a list of measured and predicted phases of these elements, in the same method. Most of those were relaxed by a learned potential and then loosely by DFT, which in a few left the potential's cell as it was.", "In our tests the cohesive energies of 22 transition metals missed by 0.4 eV per atom on average, and a compound carries its elements' errors in proportion.", "Our list of phases has no other structure of this formula, so none was compared.", "r²SCAN puts the magnetic metals Cr, Fe and Co too low in energy beside many of their compounds, so one that has been made can seem unstable, most of all where that element is among its competing phases. In our tests, the formation energies of CoSb, Co₂P, Zr₂Co, HfCo₂, FeGe, FeSi and Cr₃Si lay about 0.1 to 0.2 eV per atom above measured ones, but those of Pt's alloys with Cr or Fe (CrPt₃, FePt, FePt₃ and Fe₃Pt) lay about as far below.", "r²SCAN can choose the wrong magnetic order, or give one to a crystal that really has none."], "caution": "Some of these results are doubtful; see the notes after them.", "values": {"formation_energy_eV_per_atom": -0.609, "energy_above_hull_meV_per_atom": 0, "cohesive_energy_eV_per_atom": 5.12, "band_gap_eV": 0.17, "gap_is_direct": false, "least_direct_gap_eV": 0.4, "density_g_per_cm3": 6.67, "volume_Å3_per_atom": 14.19, "magnetic_order": "ferromagnetic", "kind_of_order_is_decided_in_this_method": true, "net_moment_μB_per_formula_unit": 3.0, "dimensions_of_bonding": 3, "is_polar": false, "nearest_neighbours_Å": {"Cr–Al": 2.64, "Ti–Cr": 2.64, "Ti–Ru": 2.64}, "neighbours": {"Ti": "4 Cr at 2.64 Å, 4 Ru at 2.64 Å and 6 Al at 3.05 Å", "Cr": "4 Al at 2.64 Å, 4 Ti at 2.64 Å and 6 Ru at 3.05 Å", "Ru": "4 Ti at 2.64 Å, 4 Al at 2.64 Å and 6 Cr at 3.05 Å", "Al": "4 Cr at 2.64 Å, 4 Ru at 2.64 Å and 6 Ti at 3.05 Å"}, "lowest_mixture_of_other_formulas": [{"formula": "TiRu2Al2", "space_group": "I4/mmm", "share_of_atoms": 0.33, "formation_energy_eV_per_atom": -0.831, "structure_is_from": "our own calculations"}, {"formula": "Ti5Ru6Al", "space_group": "Immm", "share_of_atoms": 0.236, "formation_energy_eV_per_atom": -0.86, "structure_is_from": "Alexandria"}, {"formula": "Ti3Cr3Al2", "space_group": "R3m", "share_of_atoms": 0.229, "formation_energy_eV_per_atom": -0.266, "structure_is_from": "our own calculations"}, {"formula": "Cr4Al", "space_group": "I4/m", "share_of_atoms": 0.205, "formation_energy_eV_per_atom": -0.113, "structure_is_from": "Alexandria"}], "energy_above_that_mixture_meV_per_atom": -48}, "structure": {"cell": {"a": 6.101}, "sites": [["Ti", "4a", 0, 0, 0], ["Cr", "4c", 0.25, 0.25, 0.25], ["Ru", "4d", 0.75, 0.75, 0.75], ["Al", "4b", 0.5, 0.5, 0.5]], "relaxed_in": "r²SCAN", "before_relaxation": {"source": "a calculated one from the Open Quantum Materials Database", "space_group": "F-43m", "cell": {"a": 6.11}, "sites": [["Ti", "4a", 0, 0, 0], ["Cr", "4c", 0.25, 0.25, 0.25], ["Ru", "4d", 0.75, 0.75, 0.75], ["Al", "4b", 0.5, 0.5, 0.5]]}}, "notes_on_the_results": {"notes": ["The formation energy is relative to ω-Ti (lower in r²SCAN than its usual form), antiferromagnetic bcc Cr, hcp Ru and fcc Al.", "The band gap runs from the top of the valence bands at Γ in the majority spin to the bottom of the conduction bands at a point near k = (0.55, 0.55, 0) in the other. The least direct gap within one spin lies at Γ. Here k is in the reciprocal axes of the conventional cell.", "Calculated moments can open a gap as narrow as this crystal's in one that is really a metal, as r²SCAN's do in TaSe₂, though a real gap may also be wider."]}, "run_times": {"relaxation_and_ground_state": ["The learned potential PET-OMat, first guess at the structure, which DFT may not use (4 atoms): 8 s on 4 vCPUs (Intel Xeon).", "r²SCAN single point, 12 runs: from 5 s (4 atoms, 7×7×7 k-mesh, light settings) to 29 s (16 atoms, 128 k-points, spin-polarised, light settings) on 4 vCPUs (AMD EPYC), summing to 2.6 min.", "r²SCAN relaxation (4 atoms, 7×7×7 k-mesh, spin-polarised, 4 steps): 10 s on 4 vCPUs (AMD EPYC).", "r²SCAN relaxation (8 atoms, 196 k-points, spin-polarised, 4 steps): 9 s on 16 vCPUs (AMD EPYC).", "r²SCAN single point with band energies, 3 runs (4 atoms, 9×9×9 k-mesh, spin-polarised): from 9 s (bands at 11 k-points) to 13 s (bands at 85 k-points) on 4 vCPUs (AMD EPYC), summing to 32 s.", "Together these used 16 vCPU-minutes."]}}